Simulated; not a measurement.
{"formula": "Sr2YCu2GaO7", "space_group": "Ima2", "property": "orbital make-up of the electronic states", "method": {"name": "r²SCAN, with Löwdin's projections of the states", "program": "our DFT code", "known_error": "In our tests on 61 crystals, our DFT code and VASP agreed within 0.05 eV on a centre and 1 point on a share nine times in ten, but another choice of orbitals often changes a share by 10 to 60% of itself, and typically moves a centre by 0.1 eV, or by 0.3 for an early metal's d and 0.7 for a metal's p."}, "notes": ["Our DFT code projects the states on free atoms' orbitals, made orthogonal by Löwdin's method, and our own script averages over energy, so counts and shares are approximate.", "A shell's centre is the mean energy of the middle 80% of its filled states, over all its element's atoms, and its marks are the means around their 10% and 90% points. Its count includes its share of the bonds, so a formally empty shell has one too.", "What a shell has below the lowest energy that is counted, as in the 2s bands of N, O and F, is left out, so its count can be short.", "Energies are from the valence-band top, and states are counted down to −12 eV, or −17 for Ga 4s. A shell may have gaps between its marks, so its centre is a mean and needn't be a level. Weight in a distant band can pull a mark far out, and the centre too.", "The shares of the highest filled and the lowest empty state are means over any states that are degenerate with them. Those within 0.3 eV can differ, since a flatter band nearby can outweigh that state.", "The rest of the states lies in shells that aren't named, such as most elements' outer s, or in no orbital, as between the atoms. Most metals' empty p shells aren't projected on, so their neighbours' counts and shares take in part of that weight.", "The empty d shell of Sr is projected on for the shares, and not for the counts.", "The d shells of Sr and Y are wide enough to take in part of the neighbours' states, so their weight in the filled states can be too high.", "The remaining notes are on the crystal's structure and ground state.", "r²SCAN can choose the wrong magnetic order, or give one to a crystal that really has none."], "caution": "The crystal's structure or ground state is in some doubt; see the notes after the results.", "structure": {"cell": {"a": 22.901, "b": 5.462, "c": 5.369}, "sites": [["Sr", "8c", 0.1508, 0.0151, 0], ["Y", "4a", 0, 0, 0.0025], ["Cu", "8c", 0.0713, 0.5007, 0.0029], ["Ga", "4b", 0.25, 0.5699, 0.96], ["O", "4b", 0.25, 0.617, 0.6096], ["O", "8c", 0.062, 0.2466, 0.2497], ["O", "8c", 0.0644, 0.7474, 0.2556], ["O", "8c", 0.176, 0.0416, 0.5241]], "relaxed_in": "r²SCAN", "starting_structure": "a calculated one from the Materials Project"}, "values": {"filled_shells": {"Y 4d": {"electrons_per_atom": 1.2, "centre_eV": -3.93, "lower_mark_eV": -6.0, "upper_mark_eV": -1.7}, "Cu 3d": {"electrons_per_atom": 9.2, "centre_eV": -2.71, "lower_mark_eV": -5.2, "upper_mark_eV": -1.1}, "Ga 4s": {"electrons_per_atom": 0.5, "centre_eV": -6.04, "lower_mark_eV": -7.9, "upper_mark_eV": -4.1}, "Ga 4p": {"electrons_per_atom": 0.8, "centre_eV": -3.72, "lower_mark_eV": -5.0, "upper_mark_eV": -2.2}, "O 2p": {"electrons_per_atom": 5.1, "centre_eV": -3.08, "lower_mark_eV": -5.7, "upper_mark_eV": -1.3}}, "shares_within_0.3_eV_of_the_valence_band_top_percent": {"O 2p": 54, "Cu 3d": 40, "the rest": 5}, "shares_within_0.3_eV_of_the_conduction_band_bottom_percent": {"Cu 3d": 64, "O 2p": 22, "Y 4d": 1, "the rest": 14}, "shares_of_the_highest_filled_state_percent": {"O 2p": 58, "Cu 3d": 37, "the rest": 4}, "shares_of_the_lowest_empty_state_percent": {"Cu 3d": 67, "O 2p": 17, "Y 4d": 1, "the rest": 15}}, "ground_state": {"method": "r²SCAN", "program": "our DFT code", "energy_above_hull_meV_per_atom": 0, "magnetic_order": "antiferromagnetic"}, "notes_on_the_results": {"notes": ["The remaining notes are on the crystal's structure and ground state.", "Without a U, the gap in r²SCAN of a compound with moments on an open d shell can be several times too narrow."]}, "run_times": {"this_property": ["Our DFT code, r²SCAN single point with density of states, 2 runs (26 atoms, 6×6×6 k-mesh, 11×11×11 k-mesh for the density of states, spin-polarised): 17 to 18 min each on 16 vCPUs (AMD EPYC).", "Of these, the runs added for the analysis of the shells (methods run: r²SCAN) used 4.7 vCPU-hours.", "Of these, the runs added for the analysis of the band edges (methods run: r²SCAN) used 4.6 vCPU-hours.", "A calculation may also rest on runs that weren't added for it."]}}